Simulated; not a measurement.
{"formula": "Rb2NaTmCl6", "space_group": "Fm-3m", "property": "orbital make-up of the electronic states", "method": {"name": "r²SCAN+rVV10, with Löwdin's projections of the states", "program": "our DFT code", "known_error": "In our tests on 61 crystals, our DFT code and VASP agreed within 0.05 eV on a centre and 1 point on a share nine times in ten, but another choice of orbitals often changes a share by 10 to 60% of itself, and typically moves a centre by 0.1 eV, or by 0.3 for an early metal's d and 0.7 for a metal's p."}, "notes": ["Our DFT code projects the states on free atoms' orbitals, made orthogonal by Löwdin's method, and our own script averages over energy, so counts and shares are approximate.", "A shell's centre is the mean energy of the middle 80% of its filled states, over all its element's atoms, and its marks are the means around their 10% and 90% points. Its count includes its share of the bonds, so a formally empty shell has one too.", "Energies are from the valence-band top, and states are counted down to −17 eV. A shell may have gaps between its marks, so its centre is a mean and needn't be a level. Weight in a distant band can pull a mark far out, and the centre too.", "The shares of the highest filled and the lowest empty state are means over any states that are degenerate with them. Those within 0.3 eV can differ, since a flatter band nearby can outweigh that state.", "The rest of the states lies in shells that aren't named, such as most elements' outer s, or in no orbital, as between the atoms. At the lowest empty state it is so large that the named shells are a poor description. Most metals' empty p shells aren't projected on, so their neighbours' counts and shares take in part of that weight.", "The d shell of Tm is wide enough to take in part of the neighbours' states, so its weight in the filled states can be too high.", "These states are calculated without spin–orbit coupling, which would split Rb 4p.", "The remaining notes are on the crystal's structure and ground state.", "A real form can lie above another if it is made at high pressure or temperature. DFT can also misrank two forms, as r²SCAN puts rutile above anatase, and hcp Co above bcc.", "Tm is calculated as trivalent, with its 4f electrons held in the core, so their moment and levels are left out. Its PAW file is pslibrary's, regenerated with an added f projector that was set by agreement with VASP.", "Tm's empty 4f level may really lie below the conduction band, and narrow the gap.", "The gap in r²SCAN+rVV10 is usually too narrow, unless a real 4f level lies inside it."], "structure": {"cell": {"a": 10.459}, "sites": [["Rb", "8c", 0.25, 0.25, 0.25], ["Na", "4a", 0, 0, 0], ["Tm", "4b", 0.5, 0.5, 0.5], ["Cl", "24e", 0.2546, 0, 0]], "relaxed_in": "r²SCAN+rVV10", "starting_structure": "a measured one from the Crystallography Open Database"}, "values": {"filled_shells": {"Rb 4p": {"electrons_per_atom": 6.0, "centre_eV": -8.68, "lower_mark_eV": -8.7, "upper_mark_eV": -8.6}, "Tm 5d": {"electrons_per_atom": 1.8, "centre_eV": null, "lower_mark_eV": null, "upper_mark_eV": -1.3}, "Cl 3p": {"electrons_per_atom": 5.6, "centre_eV": -1.11, "lower_mark_eV": -2.1, "upper_mark_eV": -0.3}}, "shares_within_0.3_eV_of_the_valence_band_top_percent": {"Cl 3p": 99}, "shares_within_0.3_eV_of_the_conduction_band_bottom_percent": {"Tm 5d": 71, "Cl 3p": 9, "the rest": 20}, "shares_of_the_highest_filled_state_percent": {"Cl 3p": 100}, "shares_of_the_lowest_empty_state_percent": {"the rest": 100}}, "ground_state": {"method": "r²SCAN+rVV10", "program": "our DFT code", "energy_above_hull_meV_per_atom": 11, "magnetic_order_without_4f_moments": "none"}, "notes_on_the_results": {"notes": ["Part of Tm 5d lies far down, among the s bands, which pull its lower mark down to −13.3 eV, and can pull its centre too, which comes out at −3.59 eV, so neither is given as a value.", "The highest energy at which Rb 4p holds most of the states is −8.64 eV, and the next band begins 5.50 eV above that.", "The remaining notes are on the crystal's structure and ground state.", "The crystal's relaxation began in space group I4/mmm with 10 atoms in the primitive cell, and ended within 0.03 Å of the higher symmetry of space group Fm-3m.", "The crystal lies 11 meV per atom above another structure of this formula, one from Alexandria in space group P2_1/c."]}, "run_times": {"this_property": ["Our DFT code, r²SCAN+rVV10 single point with density of states (10 atoms, 4×4×4 k-mesh, 9×9×9 k-mesh for the density of states): 8 s on 16 vCPUs (AMD EPYC)."]}}